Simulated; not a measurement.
{"formula": "AuCrGeSe3", "space_group": "Cmcm", "property": "Mössbauer parameters", "of": {"nucleus": "197Au"}, "method": {"name": "r²SCAN", "program": "dft", "known_error": "Those of linear gold(I) were 11 to 38% too small, and those of square-planar gold(III) up to 1.9 mm/s off, most of all where the measured one is near zero. These runs use the DFT code's usual PAW data, as the ground state did."}, "notes": ["The hyperfine field rests on the calculated magnetic order, leaves out its orbital and dipolar parts, which can be as large, and isn't given as a value. It has hardly been tested at this nucleus, and may be several times off.", "Spin–orbit coupling is left out, which can move the gradients at and beside Au. In our tests it moved some heavy elements' by next to nothing, and Bi's in Bi₂Se₃ by over half.", "The gradients are those of the magnetic state, whose order, uneven filling of the orbitals or slight distortion can give a site a gradient or an asymmetry that the structure's symmetry forbids.", "The remaining notes are on the crystal's structure and ground state.", "r²SCAN can choose the wrong magnetic order, or give one to a crystal that really has none."], "caution": "The crystal's structure or ground state is in some doubt; see the notes after the results.", "values": {"sites": {"Au": {"isomer_shift_mm_per_s": null, "quadrupole_splitting_mm_per_s": -3.8, "Vzz_1e21_V_per_m2": -35.8, "asymmetry": 0.12, "Vzz_axis": "along c", "contact_hyperfine_field_T": null}}}, "structure": {"cell": {"a": 3.75, "b": 13.601, "c": 10.141}, "sites": [["Au", "4c", 0, 0.3287, 0.25], ["Cr", "4a", 0, 0, 0], ["Ge", "4c", 0, 0.6811, 0.25], ["Se", "4c", 0, 0.0467, 0.25], ["Se", "8f", 0, 0.3736, 0.0152]], "relaxed_in": "r²SCAN", "starting_structure": "a calculated one from the Open Quantum Materials Database"}, "ground_state": {"method": "r²SCAN", "program": "dft", "energy_above_hull_meV_per_atom": 81, "magnetic_order": "antiferromagnetic"}, "notes_on_the_results": {"notes": ["The parameters are for atoms at rest. Velocities are for the γ ray of 77.3 keV. The splitting has the sign of eQVzz, for the ground level's tabulated quadrupole moment Q of +547 mb (Stone, IAEA, INDC(NDS)-0833, 2021).", "At Au the isomer shift comes out as +1.89 mm/s.", "At Au the calculation gives a contact hyperfine field of zero.", "By Löwdin's projections in the DFT code, Au's d orbitals hold 9.64 electrons, and dxy + dx²−y² − (dxz + dyz)/2 − dz² is +0.13, with z along the axis of Vzz. These counts move charge from anions to cations, so they compare only between sites with like neighbours, and to about 0.03 electron. A positive imbalance makes Vzz more positive, but uneven p orbitals, which aren't counted, often outweigh it.", "The isomer shift is against a source in Pt, from the density at the nucleus by a straight line that is fitted to the measured shifts of 12 sites. It misses those by nearly a fifth of their range, so the shift isn't given as a value.", "The remaining notes are on the crystal's structure and ground state.", "Without a U, the gap in r²SCAN of a compound with moments on an open d shell can be several times too narrow."]}, "run_times": {"this_property": ["r²SCAN single point with electric field gradients (24 atoms, 216 k-points, spin-polarised): 1.7 min on 16 vCPUs (Intel Xeon).", "r²SCAN single point (24 atoms, 216 k-points, spin-polarised): 93 s on 16 vCPUs (AMD EPYC).", "Together these used 51 vCPU-minutes."]}}